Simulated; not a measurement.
{"formula": "C7H13N3O3", "space_group": "P-1", "property": "Bader charges", "method": {"name": "r²SCAN+rVV10, with Bader's analysis of the density", "program": "our DFT code", "known_error": "In our tests on over 100 crystals, our DFT code's and VASP's mean charges of an element differed by 0.01 e in the median, and by about 0.3 e at most, in perchlorates, where our DFT code's match a calculation with all the electrons."}, "notes": ["Sites are numbered by element in the order of the structure's list, and are given only where an element's atoms differ by 0.05 e or more.", "A Bader charge is not an oxidation state: in a salt it's usually smaller, and in an alloy it also counts how the atoms share the space.", "Our own script averages the atoms' charges, and gives any maximum of the density on a bond between two like atoms of a non-metal or metalloid to those atoms.", "The remaining notes are on the crystal's structure and ground state.", "In a crystal of molecules, the gap in r²SCAN+rVV10 was typically 35 to 45% narrower than by G₀W₀ in our tests."], "values": {"mean_charges_e": {"C": 0.79, "H": 0.17, "O": -1.28, "N": -1.29}, "charges_of_unlike_sites_e": {"C1": 0.35, "C2": 1.73, "C3": 0.36, "C4": 0.35, "C5": 0.35, "C6": 0.01, "C7": 2.35, "H1": 0.04, "H2": 0.06, "H3": 0.06, "H4": 0.03, "H5": 0.54, "H6": 0.04, "H7": 0.03, "H8": 0.03, "H9": 0.06, "H10": 0.06, "H11": 0.65, "H12": 0.53, "H13": 0.06, "O1": -1.25, "O2": -1.29, "O3": -1.3, "N1": -1.26, "N2": -1.34, "N3": -1.26}, "mean_basin_volumes_Å3": {"C": 6.9, "H": 5.2, "O": 16.5, "N": 12.9}}, "structure": {"cell": {"a": 7.231, "b": 8.174, "c": 7.954, "alpha": 107.73, "beta": 109.19, "gamma": 96.04}, "sites": [["C", "2i", 0.0341, 0.3895, 0.2384], ["C", "2i", 0.1074, 0.6879, 0.3089], ["C", "2i", 0.1227, 0.1273, 0.766], ["C", "2i", 0.251, 0.4477, 0.8393], ["C", "2i", 0.2583, 0.4668, 0.3578], ["C", "2i", 0.2774, 0.2617, 0.7567], ["C", "2i", 0.4298, 0.0692, 0.2214], ["H", "2i", 0.0031, 0.3179, 0.0875], ["H", "2i", 0.0369, 0.6976, 0.7093], ["H", "2i", 0.1262, -0.0063, 0.686], ["H", "2i", 0.1553, 0.1367, 0.9138], ["H", "2i", 0.2016, 0.9421, 0.3389], ["H", "2i", 0.2606, 0.2327, 0.6083], ["H", "2i", 0.2857, 0.4884, 0.9935], ["H", "2i", 0.2936, 0.4774, 0.5061], ["H", "2i", 0.3535, 0.3906, 0.3017], ["H", "2i", 0.3483, 0.5447, 0.818], ["H", "2i", 0.3731, 0.8952, 0.9703], ["H", "2i", 0.414, 0.7386, 0.4458], ["H", "2i", 0.4283, 0.2511, 0.8344], ["O", "2i", 0.3224, 0.9172, 0.0783], ["O", "2i", 0.3829, 0.1062, 0.366], ["O", "2i", 0.4335, 0.8346, 0.7948], ["N", "2i", 0.0435, 0.4503, 0.7397], ["N", "2i", 0.0797, 0.8465, 0.3163], ["N", "2i", 0.2861, 0.6433, 0.3472]], "relaxed_in": "r²SCAN+rVV10", "starting_structure": "a measured one from the Crystallography Open Database"}, "ground_state": {"method": "r²SCAN+rVV10", "program": "our DFT code", "energy_above_hull_meV_per_atom": 117, "magnetic_order": "none"}, "notes_on_the_results": {"notes": ["The remaining notes are on the crystal's structure and ground state.", "Its volume ends 6% smaller than in the measured structure from which it began. The calculation leaves out thermal and zero-point expansion."]}, "run_times": {"this_property": ["Our DFT code, r²SCAN+rVV10 single point with Bader charges (52 atoms, 100 k-points): 19 s on 16 vCPUs (AMD EPYC)."]}}